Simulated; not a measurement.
{"formula": "CuHP2O6", "space_group": "C2/c", "property": "refractive index and optical absorption", "method": {"name": "r²SCAN+rVV10 by independent particles, moved to HSE06's gap, without excitons, local fields, phonons or spin–orbit coupling", "program": "dft", "known_error": "In our tests on 54 crystals with direct gaps over 1.2 eV, it missed the refractive index measured below the gap by 3% on average, while Abbe numbers were about a quarter too high, and absorption near the edge was often only half the measured."}, "notes": ["Local fields would lower the index and the absorption most for light polarised perpendicular to its layers. In our tests on four layered semiconductors, that index less the one within the layers was 0.2 to 0.6 too high, so a large birefringence may be half the real one, and a small one many times too small or of the wrong sign.", "The onsets share the error of HSE06's gap. In our tests on 80 compounds of Cu or Ag, HSE06 missed the measured gap by 0.35 eV on average, and was usually too narrow.", "The remaining notes are on the crystal's structure and ground state.", "r²SCAN binds monovalent Cu in oxides too weakly against divalent Cu and the metal, by about 0.1 eV for each Cu atom in our test against measurement. So it makes Cu₂O unstable against CuO and Cu, though the real one is stable.", "r²SCAN+rVV10 puts Cu's and Ag's filled d levels too high, so such a compound's gap is typically 0.8 to 1.5 eV too narrow, and can close."], "structure": {"cell": {"a": 10.563, "b": 9.921, "c": 4.59, "beta": 108.69}, "sites": [["Cu", "4e", 0, 0.0917, 0.25], ["H", "4e", 0, 0.6963, 0.25], ["P", "8f", 0.1857, 0.4106, 0.6449], ["O", "8f", 0.093, 0.2983, 0.6571], ["O", "8f", 0.1451, 0.4564, 0.2937], ["O", "8f", 0.1696, 0.1165, 0.2215]], "relaxed_in": "r²SCAN+rVV10", "starting_structure": "a calculated one from the Alexandria database"}, "values": {"refractive_index_at_long_wavelengths": 1.68, "electronic_permittivity": 2.81, "refractive_index_at_589_nm": 1.7, "refractive_index_at_589_nm_by_polarisation": {"at 31° from c": 1.69, "along b": 1.69, "at 12° from a": 1.72}, "birefringence_at_long_wavelengths": 0.035, "birefringence_at_589_nm": 0.029, "abbe_number": 41, "onset_of_direct_absorption_at_1_per_μm_eV": 4.2, "onset_above_band_gap_eV": 0.39, "onset_of_direct_absorption_at_10_per_μm_eV": 5.15, "direct_absorption_at_589_nm_per_μm": 0, "efficiency_of_an_ideal_solar_cell_0.5_μm_thick_by_direct_absorption_percent": 0.0}, "ground_state": {"method": "r²SCAN+rVV10", "program": "dft", "energy_above_hull_meV_per_atom": 58, "magnetic_order": "none"}, "notes_on_the_results": {"notes": ["Every transition is moved up by 1.50 eV, which makes the least direct gap 3.95 eV, as in HSE06. The band gap in HSE06 is 3.81 eV, and without phonons nothing is absorbed between the two.", "The transition across r²SCAN+rVV10's least direct gap, at Γ, is weak: its Kane energy 2|p|²/m is 0.02 eV, as a mean over polarisations. No transition at that point up to 3.0 eV higher has a mean Kane energy of 1 eV.", "Some polarisation reaches 1 per μm at 4.07 eV, and at 5.06 eV all of them do, a spread of 0.99 eV. The first polarisation lies along b and the last nearly perpendicular to the bc plane, 90° apart.", "Up to 11 eV, the mean ε₂, smoothed by 0.1 eV, has peaks of 0.46 at 4.6 eV, 0.89 at 5.3 eV and 1.3 at 8.3 eV."]}, "run_times": {"this_property": ["HSE06 single point with band energies (20 atoms, 45 k-points, bands at 5 k-points): 13 s on 16 vCPUs (AMD EPYC).", "r²SCAN+rVV10 single point with independent-particle optics (20 atoms, 81 k-points, 119 bands, k·p interpolation between the k-points): 11 s on 16 vCPUs (AMD EPYC).", "r²SCAN+rVV10 single point with independent-particle optics (20 atoms, 81 k-points, 1 k-point for the optics, 28 empty bands): 10 s on 16 vCPUs (AMD EPYC).", "Together these used 9.1 vCPU-minutes."]}}